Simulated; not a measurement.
{"formula": "Ta8Fe", "space_group": "I4/mmm", "property": "surface energy and work function", "of": {"face": "(1 0 1)", "termination": "3 Ta, with Ta2Fe at 1.04 Å beneath it as cut"}, "method": {"name": "r²SCAN on a slab", "program": "dft", "known_error": "In our r²SCAN tests on four faces of Fe and Ni, work functions were 0.25 to 1.0 eV too low, and Fe's mean surface energy matched measurement; other magnets' are untested."}, "notes": ["The slab was started in the crystal's magnetic order, and no other was tried at the face.", "The surface stress is rough: in our test on one face of a metal, it went from 0.8 to 1.9 N/m with the mesh and the thickness.", "The moments are sizes, for each element's outermost atoms, however deep those lie. Each is within a sphere whose radius is about 0.4 of its atom's shortest bond, so a change in that bond at the face changes the value by that alone.", "The cut breaks 49.9 Ta–Ta (2.81 to 3.27 Å) and 8.0 Ta–Fe (2.75 to 2.76 Å) bonds per nm², for the two new faces together.", "The slab is bare and stoichiometric. A learned potential (PET-OMat) chose its cut and starting positions, from which r²SCAN relaxed it. A reconstruction may have been missed, and no other thickness was tried.", "The values leave out spin–orbit coupling.", "The remaining notes are on the crystal's structure and ground state.", "r²SCAN puts the magnetic metals Cr, Fe and Co too low in energy beside many of their compounds, so one that has been made can seem unstable, most of all where that element is among its competing phases.", "r²SCAN can give a metal moments that are too large, or that the real one lacks, and can choose the wrong order."], "caution": "The crystal's structure or ground state is in some doubt; see the notes after the results.", "values": {"surface_energy_J_per_m2": 2.85, "work_function_eV": 3.76, "tensile_surface_stress_averaged_over_directions_N_per_m": 2.3, "outer_atoms_move_out_from_slab_middle_A": {"Ta": {"least": -0.25, "greatest": -0.14}}, "moment_within_spheres_of_topmost_atoms_μB": {"Fe": 2.32}, "their_moment_within_spheres_in_the_crystal_μB": {"Fe": 1.81}}, "structure": {"cell": {"a": 9.749, "c": 3.269}, "sites": [["Ta", "8h", 0.339, 0.339, 0], ["Ta", "8i", 0.3325, 0, 0], ["Fe", "2a", 0, 0, 0]], "relaxed_in": "r²SCAN", "starting_structure": "a calculated one from the Alexandria database", "slab": {"atoms": 72, "thickness_A": 12.4, "surface_cell": {"a": 7.07, "b": 14.2, "gamma": 86.9}}}, "ground_state": {"method": "r²SCAN", "program": "dft", "energy_above_hull_meV_per_atom": 51, "magnetic_order": "antiferromagnetic", "kind_of_order_is_decided_in_this_method": false}, "notes_on_the_results": {"notes": ["The remaining notes are on the crystal's structure and ground state.", "The magnetic order is undecided, since the lowest states are too close to rank with confidence.", "In its magnetic order, a distortion strains the crystal by up to 0.2%, which is averaged out in the structure that is given."]}, "run_times": {"this_property": ["The learned potential PET-OMat, first guess at the structure, which DFT may not use (18 atoms): 8 s on 4 vCPUs (Intel Xeon).", "The learned potential PET-OMat, screening and relaxations of candidate slabs, 3 runs (at most 96 atoms): from 42 s (1 face) to 3.4 min (9 faces) on 16 vCPUs, summing to 4.8 min.", "r²SCAN relaxation in a fixed cell, 3 runs (spin-polarised, cell with vacuum): from 78 s (18 atoms, 72 k-points, 5 steps) to 6.1 min (72 atoms, 18 k-points, 7 steps) on 16 vCPUs, summing to 9.8 min.", "r²SCAN single point, 4 runs (18 atoms, spin-polarised): from 5.2 min (680 k-points) to 25 min (672 k-points) on 4 vCPUs, summing to 48 min.", "r²SCAN single point, 2 runs (spin-polarised, cell with vacuum): 3.0 min (54 atoms, 51 k-points) and 5.0 min (72 atoms, 32 k-points) on 16 vCPUs (Intel Xeon).", "Together these used 9.2 vCPU-hours.", "These runs were for 3 cuts of its faces together."]}}